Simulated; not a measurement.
{"formula": "W2Pd9Cu", "space_group": "P4/mmm", "property": "a calculation that gave no result", "of": {"calculation": "magnetocrystalline anisotropy", "settings": {"functional": "r2SCAN", "self-consistent": false}}, "method": {"name": "magnetocrystalline anisotropy, for the crystal as relaxed in r²SCAN", "program": "dft"}, "caution": "The crystal's structure or ground state is in some doubt; see the notes after the results.", "structure": {"cell": {"a": 3.885, "c": 11.669}, "sites": [["W", "2g", 0, 0, 0.3224], ["Pd", "1c", 0.5, 0.5, 0], ["Pd", "2e", 0, 0.5, 0.5], ["Pd", "2h", 0.5, 0.5, 0.3361], ["Pd", "4i", 0, 0.5, 0.1688], ["Cu", "1a", 0, 0, 0]], "relaxed_in": "r²SCAN", "starting_structure": "a calculated one from the Alexandria database"}, "ground_state": {"method": "r²SCAN", "program": "dft", "energy_above_hull_meV_per_atom": 94, "magnetic_order": "antiferromagnetic", "kind_of_order_is_decided_in_this_method": false}, "notes_on_the_results": {"notes": ["The anisotropy is not settled, since the finest k-mesh gives K = −1.21 MJ/m³, but only to within about 0.44. Spin–orbit coupling is added to the collinear state by second variation. In r²SCAN the spin moments within atomic spheres are W ±0.34, Pd2 ±0.04 μB. The finest k-mesh has 2,700 points, with 192 empty bands and a smearing of 0.1 eV.", "The remaining notes are on the crystal's structure and ground state.", "The magnetic order is undecided, since the lowest states are too close to rank with confidence. DFT often gives a metal weak moments that the real one lacks, so this one's may not be real.", "Spin–orbit coupling takes the ground state's density of states at the Fermi level from 0.62 to 0.76 per eV per atom.", "The moments vanish in a run with spin–orbit coupling, so the magnetic order that is given may exist only without it."]}, "run_times": {"this_calculation": ["r²SCAN single point with force-theorem magnetic anisotropy, 3 runs (24 atoms, 100 k-points, spin-polarised): from 2.0 min to 21 min (2,700-point k-mesh for the non-self-consistent bands) on 16 vCPUs (Intel Xeon), summing to 30 min.", "pymatgen, Ewald sums of magnetic dipoles: 1 s on 4 vCPUs (AMD EPYC).", "Together these used 7.9 vCPU-hours."]}}